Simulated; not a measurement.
{"formula": "CsCeBr4", "space_group": "Cmcm", "property": "Bader charges", "method": {"name": "r²SCAN+U (U = 1 eV on Ce), with Bader's analysis of the density", "program": "our DFT code", "known_error": "In our tests on over 100 crystals, our DFT code's and VASP's mean charges of an element differed by 0.01 e in the median, and by about 0.3 e at most, in perchlorates, where our DFT code's match a calculation with all the electrons."}, "notes": ["A Bader charge is not an oxidation state: in a salt it's usually smaller, and in an alloy it also counts how the atoms share the space.", "Our own script averages the atoms' charges, and gives any maximum of the density on a bond between two like atoms of a non-metal or metalloid to those atoms.", "The remaining notes are on the crystal's structure and ground state.", "In our tests on UO₂, CeO₂ and CeF₃, the gap in r²SCAN+U was about 1 to 3 eV too narrow (against the measured gaps in Chen and Kaltsoyannis, J. Phys. Chem. C 126, 11426, 2022; Lukens et al., Chemical Science, 2023; and Itoh et al., Journal of Luminescence, 2009).", "r²SCAN+U can choose the wrong magnetic order, or give one to a crystal that really has none."], "caution": "The crystal's structure or ground state is in some doubt; see the notes after the results.", "values": {"mean_charges_e": {"Cs": 0.88, "Ce": 2.0, "Br": -0.72}, "mean_basin_volumes_Å3": {"Cs": 40.9, "Ce": 21.2, "Br": 44.2}}, "structure": {"cell": {"a": 5.932, "b": 21.82, "c": 8.284}, "sites": [["Cs", "4c", 0, 0.3324, 0.25], ["Ce", "4c", 0, 0.097, 0.25], ["Br", "4a", 0, 0, 0], ["Br", "4c", 0, 0.5928, 0.25], ["Br", "8f", 0, 0.1869, 0.004]], "relaxed_in": "r²SCAN+U (U = 1 eV on Ce)", "starting_structure": "a calculated one from the Alexandria database"}, "ground_state": {"method": "r²SCAN+U", "program": "our DFT code", "energy_above_hull_meV_per_atom": 55, "magnetic_order": "antiferromagnetic", "kind_of_order_is_decided_in_this_method": false}, "notes_on_the_results": {"notes": ["The basins leave out 11% of the cell, where the density is under 0.001 electrons per bohr³.", "The remaining notes are on the crystal's structure and ground state.", "The magnetic order is undecided, since the states that were compared may fill their orbitals differently."]}, "run_times": {"this_property": ["Our DFT code, r²SCAN+U single point with Bader charges (24 atoms, 50 k-points, spin-polarised): 2.7 min on 16 vCPUs (Intel Xeon)."]}}